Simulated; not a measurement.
{"formula": "Ca2LaCu9", "space_group": "R-3m", "property": "optical response and colour of a metal", "method": {"name": "r²SCAN", "program": "dft", "known_error": "In our tests on 21 metals, its reflectance near 633 nm missed the measured one by 4 percentage points in the median, but by 19 to 28 in copper, TiN and AuAl₂, and in an earlier test by 38 in VN."}, "notes": ["The spectrum is that of independent particles, without local fields or spin–orbit coupling. The free electrons' damping isn't calculated, but taken as 0.1 eV. The transitions between bands are smeared by 0.1 eV, and their lifetimes, which would smooth peaks and dips, are left out.", "A reflectance is a flat surface's at normal incidence, and the colour is that of its mirror reflection in daylight. They and ε are means over polarisations. The film is free-standing and has that mean ε, and the sunlight is AM1.5G. The sphere is far smaller than the wavelength, and a value for a range is a mean over photon energy.", "r²SCAN puts the filled d bands of Cu too high, so any transitions from them begin too low, in a true metal by some tenths of an eV. r²SCAN misplaces the f levels of La, so the transitions from or to them are unreliable.", "The lowest plasmon is taken as the first energy at which ε₁ rises through zero with an ε₂ under 2, or under 5 if that zero is sharp. The strongest peak of energy loss can lie far higher. Over 8 eV ε₁ often grazes zero, so the plasmon can be many eV wide, and another zero could have counted. Its energy hasn't been tested against measurement."], "values": {"unscreened_plasma_energy_of_free_electrons_eV": 3.75, "least_unscreened_plasma_energy_over_polarisations_eV": 3.6, "polarisation_of_plasmon_and_onset": "along c", "lowest_plasmon_eV": 9.36, "interband_onset_eV": null, "reflectance_percent": {"450 nm": 52, "550 nm": 60, "633 nm": 64, "650 nm": 66}, "permittivity_at_633_nm": {"ε1": -8.8, "ε2": 11}, "interband_ε2": {"0.5 eV": 108, "0.75 eV": 77, "1 eV": 47, "1.25 eV": 26, "1.5 eV": 15, "2 eV": 11, "3 eV": 7.9, "5 eV": 5.6}, "plasmonic_quality_−ε1/ε2_at_633_nm": 0.79, "colour_CIELAB": {"L*": 82, "a*": 2, "b*": 7, "C*": 8}, "sunlight_absorbed_by_an_opaque_piece_percent": 31, "daylight_through_a_10_nm_film_percent": 37, "width_of_hyperbolic_range_eV": 0.0, "absorption_of_a_small_sphere_in_water_um2_per_um3": {"400 to 700 nm": 26, "700 to 1350 nm": 3.8}, "mean_interband_ε2_from_800_to_2500_nm": 51}, "structure": {"cell": {"a": 5.201, "c": 24.943}, "sites": [["Ca", "6c", 0, 0, 0.1442], ["La", "3a", 0, 0, 0], ["Cu", "3b", 0, 0, 0.5], ["Cu", "6c", 0, 0, 0.3311], ["Cu", "18h", 0.1634, 0.8366, 0.4146]], "relaxed_in": "r²SCAN", "starting_structure": "a calculated one from the Alexandria database"}, "ground_state": {"method": "r²SCAN", "program": "dft", "energy_above_hull_meV_per_atom": 17, "magnetic_order": "none"}, "notes_on_the_results": {"notes": ["The free electrons' plasma energy is 3.75 eV (3.6 across c and 4.0 along c). The plasmon is given for light polarised along c, where the crystal conducts best. With the transitions between bands, the lowest plasmon lies at 9.36 eV, where that polarisation's ε₁ rises through zero and ε₂, with the free electrons' part, is 1.6.", "For light polarised along c, the ε₂ of the transitions between bands is already over 1 at 0.3 eV, the lowest energy that is looked at, so no onset is given. A clear window, in which it stays under 1 just above the plasmon, is looked for only where the plasmon lies under 5 eV.", "At 633 nm, depending on the polarisation, it reflects 62% across c and 68% along c, a contrast of 6 points.", "The absorption of a small sphere of it in water has no strong, clear peak between 0.5 and 5 eV, but rises to 81 μm² per μm³ by 5 eV. The sphere's plasmon needs ε₁ near −3.5 and a small ε₂."]}, "run_times": {"this_property": ["r²SCAN single point with independent-particle optics (12 atoms, 338 k-points, 169-point k-mesh for the optics, 184 bands, k·p interpolation between the k-points): 1.8 min on 4 vCPUs (AMD EPYC)."]}}